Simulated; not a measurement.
{"material": "amorphous SiO₂/largely crystalline HfO₂ with an oxide layer of 75% Ba and 25% Ag", "family": "dipole layers between amorphous silica and largely crystalline hafnia", "design": {"dopant": "Ba", "codopant": "Ag", "share": 25}, "added_cations_1e14_per_cm2": {"Ag": 1.81, "Ba": 5.44}, "method": "Learned potentials made this structure. NEP89 quenched the two films, and PET-MAD relaxed them, and then, with every mass set to 25 u, melted the middle of the stack at 5000 K, held it at 3200 K for 4.5 ps, cooled it to 1400 K in 9 ps and then to 100 K, and relaxed it. r²SCAN at 500 eV (PAW, Γ point, dipole correction) then relaxed it for up to 12 steps, towards 0.12 eV/Å. Atoms tagged 0 stayed where the potentials put them, and those tagged 2 moved as one body. The undoped stacks' and crystalline oxides' values were calculated beforehand in the DFT code, with the same PAW files. A threshold shift is the vacuum step of a blank, which is the same stack with a layer of HfO₂, less this stack's.", "check_against_measurements": "This method missed its check: for six elements, differences between mean shifts were 0.32 V off, where 0.25 was allowed and predicting no change gives 0.44. That supports a large change's direction, and not its size. The other quantities are unchecked. No measured shift was compared for Ag. No measured shift was compared for Ba.", "limits": "There is no silicon channel, gate metal or fixed charge, and the layer was put at the interface by hand. The potentials have no explicit long-range electrostatics. PET-MAD's energies favour large dipoles more than r²SCAN's do, so it probably exaggerates differences between layers. The slab's free faces can set its gap. The melt's height is fixed by an assumed volume for each oxide, which the added thickness mostly repeats.", "note": "This is one small glass. Its step scatters from glass to glass by 0.6 to 1.2 V, depending on the layer, so only the mean of many is a prediction. A state's shares are as the DFT code divides it among the atoms, and another division would give other shares.", "zero_of_the_shifts": "The blank only adds HfO₂ to HfO₂, which should shift nothing, yet its vacuum step lies 0.26 ± 0.05 V from that of the stack with no layer, for an unknown cause. So the zero of these shifts is unsure by about that much, and those from the blank were mostly more negative than the measured ones.", "threshold_shift_of_all_cells_V": {"mean": -1.365, "standard_error": 0.095, "cells": 126, "mean_from_the_stack_with_no_layer": -1.102}, "r2SCAN": {"vacuum_step_hafnia_less_silica_eV": 0.715, "slab_gap_eV": 2.475, "highest_filled_state_shares": {"Si": 0.0, "O": 0.55, "Hf": 0.03, "Ba": 0.02, "Ag": 0.4}, "lowest_empty_state_shares": {"Si": 0.14, "O": 0.54, "Hf": 0.0, "Ba": 0.04, "Ag": 0.29}, "threshold_shift_V": -2.088, "largest_force_left_eV_per_angstrom": 0.107, "dopants": {"Ag": {"effective_coordination_number": 3.33, "oxygen_bond_angstrom": 2.291, "share_of_its_oxygens_on_Si": 0.62, "share_of_its_oxygens_on_Hf": 0.38}, "Ba": {"effective_coordination_number": 5.56, "oxygen_bond_angstrom": 2.72, "share_of_its_oxygens_on_Si": 0.41, "share_of_its_oxygens_on_Hf": 0.63}}, "Si_O_Si_bridges": 44, "oxygens_on_one_Si": 7, "O_O_bonds": 0}, "structure_from_the_learned_potentials": {"cell_angstrom": [10.5, 10.5, 29.0], "elements": "Si Si Si O Si O Si O O O O Si Si Si Si O O Si O Si Si O O Si O Si O O Si O O Si O Si O Si Si O Si Si Si O O O O O O O O Si O O O O Si O O O O O O O O O O O O O O O O O O Hf Hf O O O O O O O O O Hf O O O O O O O O Hf O O O Hf O Hf O O Hf O Hf Hf Hf O O O Hf O O Hf Hf O O Hf O O Hf Hf O O O Hf Hf O O Hf Hf O Hf O O O O Hf Hf O O Hf O O O O O O O Ba Ba Ba Ba Ba O Ag O Ba Ag", "tags": "101111000111011101011101101001101000010001110000010101001001000001010111211112112111222122212111221211221122222222112222112121111211212112121221111111111111111", "positions_angstrom": [[0.257, 8.05, 12.207], [4.583, 10.281, 6.073], [7.098, 4.183, 11.421], [1.34, 1.351, 10.313], [0.694, 0.425, 13.243], [8.012, 3.905, 10.078], [7.96, 3.932, 8.459], [3.571, 0.845, 5.315], [2.392, 4.998, 7.577], [2.173, 0.252, 12.465], [5.946, 6.853, 9.654], [7.189, 7.03, 10.781], [2.43, 1.911, 5.832], [2.701, 0.925, 11.12], [4.348, 3.106, 10.358], [3.373, 0.277, 9.763], [4.439, 0.126, 7.676], [2.611, 6.485, 11.262], [9.932, 1.533, 7.331], [1.607, 3.857, 11.34], [10.335, 1.791, 10.735], [4.415, 9.002, 12.861], [4.771, 2.489, 8.854], [3.567, 7.738, 13.16], [5.516, 3.967, 10.962], [3.667, 1.329, 8.478], [3.045, 6.671, 9.731], [2.744, 3.464, 5.404], [8.448, 7.494, 6.63], [7.108, 5.77, 11.829], [2.011, 7.837, 12.098], [3.612, 7.319, 6.36], [7.519, 3.217, 12.595], [7.721, 10.218, 5.891], [0.664, 5.128, 5.711], [2.115, 6.365, 8.409], [6.062, 6.389, 8.099], [0.109, 3.407, 10.779], [2.249, 4.91, 5.952], [8.604, 1.15, 8.185], [9.87, 1.815, 5.728], [2.875, 3.811, 10.257], [0.105, 9.398, 13.102], [8.557, 6.625, 9.974], [9.361, 3.34, 5.39], [0.924, 1.578, 5.263], [7.606, 2.42, 8.0], [9.434, 7.773, 7.908], [8.337, 8.736, 5.589], [9.887, 7.277, 9.378], [4.711, 6.505, 7.238], [4.002, 1.907, 11.457], [7.852, 10.403, 7.504], [3.885, 6.363, 12.262], [9.651, 4.77, 6.134], [9.295, 4.494, 7.706], [0.623, 6.297, 9.008], [6.132, 10.405, 5.546], [3.072, 6.178, 5.304], [1.924, 3.256, 12.767], [4.128, 8.732, 5.774], [7.008, 7.414, 7.324], [8.808, 6.131, 5.799], [6.715, 4.896, 8.088], [2.352, 7.602, 7.37], [0.951, 0.898, 14.727], [8.712, 0.802, 5.148], [10.45, 8.258, 10.592], [2.51, 1.845, 7.459], [9.162, 1.156, 9.762], [7.087, 8.502, 11.348], [1.404, 5.469, 11.49], [8.576, 1.69, 23.779], [2.639, 6.534, 16.519], [8.754, 10.403, 19.674], [6.553, 2.162, 16.671], [9.449, 7.063, 18.017], [8.546, 3.44, 21.824], [4.113, 3.254, 18.124], [1.308, 4.048, 18.769], [0.891, 8.676, 23.852], [4.568, 8.895, 20.148], [6.633, 3.893, 18.905], [4.234, 5.229, 16.489], [4.7, 5.178, 22.308], [8.579, 8.682, 23.788], [8.543, 10.429, 21.832], [2.096, 9.738, 18.43], [5.82, 3.431, 22.012], [3.33, 1.682, 23.79], [8.549, 6.94, 21.823], [2.113, 1.59, 19.661], [0.576, 6.934, 22.023], [2.851, 3.427, 19.73], [4.616, 1.695, 20.243], [9.254, 5.209, 20.027], [3.331, 8.673, 23.779], [7.29, 6.931, 23.405], [9.764, 1.688, 20.19], [9.956, 5.186, 22.31], [9.406, 3.439, 17.924], [4.126, 7.537, 17.602], [7.284, 3.436, 23.405], [3.297, 6.912, 21.83], [8.36, 7.082, 19.684], [5.684, 2.02, 18.522], [9.956, 8.681, 22.321], [3.29, 10.435, 21.834], [3.291, 3.422, 21.825], [3.329, 5.169, 23.785], [9.956, 1.684, 22.317], [0.889, 1.684, 23.847], [0.886, 5.184, 23.842], [7.287, 10.433, 23.413], [5.62, 8.579, 18.399], [1.521, 6.606, 18.258], [0.568, 3.434, 22.026], [2.041, 10.429, 23.422], [6.14, 8.679, 23.836], [0.569, 10.431, 22.039], [8.506, 3.278, 19.658], [5.147, 5.233, 18.327], [6.135, 5.182, 23.834], [4.975, 0.875, 14.7], [8.576, 5.19, 23.775], [10.497, 5.212, 17.612], [6.519, 0.385, 15.764], [7.359, 8.936, 19.543], [7.91, 0.029, 14.508], [2.039, 6.925, 23.415], [0.612, 8.438, 18.231], [7.418, 1.41, 19.345], [4.699, 1.683, 22.314], [9.882, 8.597, 20.173], [6.137, 1.688, 23.837], [9.724, 10.049, 17.96], [6.557, 6.672, 18.724], [4.707, 8.677, 22.312], [3.396, 0.032, 19.717], [5.815, 10.432, 22.028], [1.356, 5.027, 16.083], [2.04, 3.43, 23.413], [5.822, 6.928, 22.014], [4.239, 5.078, 20.045], [9.169, 5.356, 15.947], [10.124, 1.268, 12.27], [10.018, 6.925, 13.01], [6.53, 9.113, 16.661], [4.793, 0.159, 18.06], [9.009, 8.135, 15.362], [0.666, 1.655, 17.516], [3.99, 3.35, 14.648], [3.072, 9.872, 15.711], [6.913, 0.45, 12.339], [1.084, 8.219, 16.298], [7.713, 3.885, 16.255], [3.141, 7.398, 14.647], [9.941, 4.447, 13.757], [4.858, 8.961, 10.524]]}, "structure_after_r2SCAN": {"cell_angstrom": [10.5, 10.5, 29.0], "elements": "Si Si Si O Si O Si O O O O Si Si Si Si O O Si O Si Si O O Si O Si O O Si O O Si O Si O Si Si O Si Si Si O O O O O O O O Si O O O O Si O O O O O O O O O O O O O O O O O O Hf Hf O O O O O O O O O Hf O O O O O O O O Hf O O O Hf O Hf O O Hf O Hf Hf Hf O O O Hf O O Hf Hf O O Hf O O Hf Hf O O O Hf Hf O O Hf Hf O Hf O O O O Hf Hf O O Hf O O O O O O O Ba Ba Ba Ba Ba O Ag O Ba Ag", "tags": "101111000111011101011101101001101000010001110000010101001001000001010111211112112111222122212111221211221122222222112222112121111211212112121221111111111111111", "positions_angstrom": [[0.177, 8.187, 12.086], [4.583, 10.281, 6.073], [6.974, 4.192, 11.381], [1.286, 1.336, 10.282], [0.551, 0.563, 13.161], [7.948, 3.885, 10.08], [7.96, 3.932, 8.459], [3.571, 0.845, 5.315], [2.392, 4.998, 7.577], [2.085, 0.353, 12.483], [5.969, 6.863, 9.646], [7.229, 7.028, 10.786], [2.43, 1.911, 5.832], [2.649, 0.99, 11.131], [4.278, 3.169, 10.304], [3.345, 0.332, 9.771], [4.439, 0.126, 7.676], [2.546, 6.54, 11.249], [9.932, 1.533, 7.331], [1.536, 3.896, 11.214], [10.294, 1.846, 10.662], [4.355, 9.158, 12.372], [4.771, 2.489, 8.854], [3.499, 7.997, 12.97], [5.402, 4.126, 10.847], [3.667, 1.329, 8.478], [3.044, 6.667, 9.72], [2.744, 3.464, 5.404], [8.448, 7.494, 6.63], [7.092, 5.767, 11.82], [1.919, 7.943, 11.958], [3.612, 7.319, 6.36], [7.252, 3.184, 12.551], [7.721, 10.218, 5.891], [0.664, 5.128, 5.711], [2.115, 6.365, 8.409], [6.062, 6.389, 8.099], [0.073, 3.457, 10.57], [2.249, 4.91, 5.952], [8.604, 1.15, 8.185], [9.87, 1.815, 5.728], [2.8, 3.834, 10.127], [-0.021, 9.539, 12.945], [8.576, 6.569, 9.958], [9.361, 3.34, 5.39], [0.924, 1.578, 5.263], [7.606, 2.42, 8.0], [9.434, 7.773, 7.908], [8.337, 8.736, 5.589], [9.878, 7.276, 9.366], [4.711, 6.505, 7.238], [3.956, 1.991, 11.423], [7.852, 10.403, 7.504], [3.796, 6.496, 12.273], [9.651, 4.77, 6.134], [9.295, 4.494, 7.706], [0.62, 6.301, 8.992], [6.132, 10.405, 5.546], [3.072, 6.178, 5.304], [1.836, 3.224, 12.601], [4.128, 8.732, 5.774], [7.008, 7.414, 7.324], [8.808, 6.131, 5.799], [6.715, 4.896, 8.088], [2.352, 7.602, 7.37], [0.729, 1.075, 14.633], [8.712, 0.802, 5.148], [10.399, 8.368, 10.463], [2.51, 1.845, 7.459], [9.134, 1.14, 9.735], [7.166, 8.498, 11.325], [1.366, 5.5, 11.452], [8.156, 1.977, 23.38], [2.251, 6.779, 16.178], [8.362, 10.677, 19.265], [5.924, 2.539, 16.148], [9.073, 7.358, 17.614], [8.126, 3.728, 21.425], [3.676, 3.56, 17.711], [0.899, 4.317, 18.392], [0.472, 8.963, 23.453], [4.175, 9.179, 19.77], [6.226, 4.15, 18.548], [3.833, 5.462, 16.02], [4.28, 5.465, 21.909], [8.16, 8.969, 23.389], [8.123, 10.716, 21.433], [1.745, 9.991, 18.072], [5.4, 3.718, 21.613], [2.91, 1.969, 23.392], [8.129, 7.227, 21.424], [1.747, 1.871, 19.278], [0.156, 7.221, 21.624], [2.456, 3.722, 19.347], [4.255, 1.997, 19.835], [8.884, 5.477, 19.583], [2.912, 8.96, 23.38], [6.87, 7.218, 23.006], [9.319, 1.96, 19.786], [9.536, 5.473, 21.911], [8.993, 3.71, 17.52], [3.813, 7.521, 17.452], [6.865, 3.723, 23.006], [2.877, 7.198, 21.432], [7.998, 7.356, 19.304], [5.263, 2.352, 18.111], [9.536, 8.968, 21.922], [2.871, 10.722, 21.435], [2.872, 3.709, 21.426], [2.91, 5.456, 23.386], [9.537, 1.97, 21.918], [0.469, 1.971, 23.448], [0.467, 5.471, 23.444], [6.868, 10.72, 23.014], [5.263, 8.765, 18.101], [1.138, 6.871, 17.916], [0.148, 3.72, 21.627], [1.621, 10.716, 23.023], [5.721, 8.966, 23.437], [0.15, 10.718, 21.64], [8.084, 3.556, 19.242], [4.703, 5.566, 17.918], [5.715, 5.469, 23.435], [4.877, 0.838, 14.291], [8.157, 5.477, 23.376], [10.077, 5.492, 17.289], [6.273, 0.589, 15.567], [6.969, 9.196, 19.185], [7.713, 0.227, 14.383], [1.62, 7.212, 23.016], [0.25, 8.708, 17.866], [7.077, 1.63, 18.652], [4.28, 1.97, 21.915], [9.504, 8.872, 19.772], [5.718, 1.976, 23.438], [9.346, 10.289, 17.567], [6.225, 6.9, 18.378], [4.288, 8.964, 21.913], [3.041, 0.327, 19.336], [5.395, 10.719, 21.629], [0.915, 5.355, 15.717], [1.62, 3.716, 23.014], [5.402, 7.215, 21.615], [3.845, 5.339, 19.657], [8.752, 5.606, 15.605], [10.023, 1.434, 12.202], [9.92, 7.038, 12.824], [6.079, 9.264, 16.32], [4.424, 0.434, 17.673], [8.638, 8.269, 15.034], [0.274, 1.926, 17.209], [4.089, 3.509, 14.366], [2.808, 10.204, 15.538], [6.597, 0.456, 12.21], [0.81, 8.461, 15.946], [7.233, 4.195, 15.847], [3.052, 7.855, 14.469], [9.794, 4.585, 13.617], [4.847, 8.883, 10.15]]}, "run_times": ["melt and quench of 2 cells with the learned potential PET-MAD, 64 runs (159 atoms): 2,078 to 5,082 s each on 4 vCPUs (AMD EPYC, Intel Xeon).", "r²SCAN relaxation, 126 runs (159 atoms): 127 to 819 s each on 16 vCPUs (AMD EPYC, Intel Xeon).", "HSE06 single point, 4 runs (159 atoms): 568 to 1,014 s each on 16 vCPUs (AMD EPYC, Intel Xeon)."]}